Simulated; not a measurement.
{"formula": "Ba2GeTe2Se2", "space_group": "P2_1/m", "property": "point defect", "of": {"defect": "N on Se's site"}, "method": {"name": "HSE06 supercell at one k-point, with the atoms held where r²SCAN+rVV10 left them after a search in PBEsol, and corrected for its size", "program": "VASP 6.6.1, with our DFT code for the band gap and the permittivities, and pydefect 0.10.1 for the correction", "known_error": "Only two deep acceptors' levels were checked, which were 0.06 and 0.13 eV deeper than measured; it binds localised holes less deeply than our study in r²SCAN, by up to 2 eV in the widest gaps."}, "notes": ["Charges from +1 to −1 were calculated, in a supercell of 56 atoms whose images lie 12.3 Å apart. There, at one mean-value k-point, away from Γ, VASP relaxed ten defect structures with PBEsol, and then, with r²SCAN+rVV10, the best at each charge that the defect held. A relaxation stops, often at its first step in the second functional, once it is predicted to gain under 4 meV more in the first or 8 meV in the second, and that gain is counted. One that runs out of steps may have up to 50 meV left. The size correction (after Kumagai and Oba) uses a static permittivity of 11.3 to 14.1 by axis.", "Only the nearest neighbours are listed, so longer bonds may be left out.", "The remaining notes are on the crystal's structure and ground state.", "Without spin–orbit coupling, a narrow gap in r²SCAN+rVV10 of a compound of Sb, Te, Hg or Tl can be too wide as well as too narrow.", "With spin–orbit coupling a gap in r²SCAN+rVV10 is usually too narrow, so it needn't be nearer the real one than the gap without."], "structure": {"cell": {"a": 7.429, "b": 7.211, "c": 9.296, "beta": 108.36}, "sites": [["Ba", "2e", 0.219, 0.25, 0.0546], ["Ba", "2e", 0.2292, 0.25, 0.5568], ["Ge", "2e", 0.7856, 0.25, 0.1989], ["Te", "2e", 0.6062, 0.25, 0.3955], ["Te", "2e", 0.6144, 0.25, 0.9112], ["Se", "4f", 0.0039, 0.0041, 0.7458]], "relaxed_in": "r²SCAN+rVV10", "starting_structure": "a calculated one from the Materials Project"}, "values": {"host_band_gap_eV": 1.55, "stable_charges": [0, -1], "further_charges_may_be_stable": true, "transition_levels": [{"charges": "0/-1", "above_valence_band_eV": 0.38, "below_conduction_band_eV": 1.17}]}, "ground_state": {"method": "r²SCAN+rVV10", "program": "our DFT code", "energy_above_hull_meV_per_atom": 0, "magnetic_order": "none"}, "notes_on_the_results": {"notes": ["VASP then ran HSE06 on two of the defect's structures and on the perfect cell, with the atoms held. Those are the states that were stable in r²SCAN or might become so, and the hybrid hasn't tested any other charge. The valence-band top is the perfect cell's highest level, moved by r²SCAN's step from its k-point to the true top, and the gap of 1.6 eV is HSE06's by our DFT code. These values leave out spin–orbit coupling, which narrows the ground state's gap by 0.11 eV.", "As the Fermi level rises through the gap, the defect's charge goes from 0 to −1. (0/−1) lies 0.38 eV above the valence-band top and 1.17 eV below the conduction-band bottom. No positive state was found to be stable in the gap (but no starting structure put a second hole into the first one's distortion).", "Counting from the valence-band top, the study from r²SCAN+rVV10's energies, in the same gap, has (0/−1) at 0.42 eV. That study's energy at a charge of 0 isn't plain r²SCAN's, whose self-interaction tends to spread a carrier. The trapped hole's energy is taken from its orbital, as calculated in the same structure without that carrier.", "At a charge of −1, it has 1 Ge at 1.79 Å and 3 Ba at 2.72 to 3.13 Å, where Se had 1 Ge at 2.36 Å and 3 Ba at 3.30 to 3.35 Å, and lies 0.4 Å off the site. At a charge of 0, with one unpaired electron and 75% of the atoms' spin on one N, it has 1 Ge at 1.81 Å and 2 Ba at 2.76 to 2.98 Å, where Se had 1 Ge at 2.36 Å and 3 Ba at 3.30 to 3.35 Å (of which 1 Ba is now 4.07 Å away), and lies 0.7 Å off the site.", "With self-interaction taken out, the study in r²SCAN traps a hole 0.42 eV from the valence-band top, at a charge of 0. Methods can differ by half an eV or more on such a carrier, even on one structure."]}, "run_times": {"this_property": ["Our DFT code, r²SCAN single point (14 atoms, 24 k-points): 16 s on 4 vCPUs (AMD EPYC).", "Our DFT code, r²SCAN single point (14 atoms, 90 k-points): 15 s on 16 vCPUs (AMD EPYC).", "Our DFT code, r²SCAN single point with band energies (14 atoms, 24 k-points, bands at 75 k-points): 16 s on 16 vCPUs (AMD EPYC).", "Our DFT code, r²SCAN single point with band energies (14 atoms, 24 k-points, bands at 22 k-points): 26 s on 4 vCPUs (AMD EPYC).", "Our DFT code, HSE06 single point with band energies (14 atoms, 36 k-points, bands at 3 k-points): 3.2 min on 32 vCPUs (AMD EPYC).", "Our DFT code, r²SCAN single point with band energies (14 atoms, 40 k-points, bands at 4 k-points): 19 s on 4 vCPUs (AMD EPYC).", "Our DFT code, r²SCAN DFPT Γ-point phonons, permittivity and Born charges with their ground state (14 atoms, 60 k-points, further k-points of its own for the field's response): 3.7 min on 16 vCPUs (AMD EPYC).", "pydefect, finite-size charge corrections, 18 runs: 1 to 4 s each on 4 vCPUs, summing to 40 s.", "Its runs, timed or not, include those on the perfect crystal, and the semilocal search for the defect's structures."]}}